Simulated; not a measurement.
{"fragment": "CH3CCH2", "formula": "C3H5", "face": "Al₃Ti(110)", "about": "Part of a network of reactions for the thermal atomic layer deposition of Al3Ti on itself. The slab was cut from the crystal at rev-vdW-DF2's lattice (a = 3.833, c = 8.610 Å), and is 8.1 Å thick, with its lowest 57% of atoms held and Al outermost. In rev-vdW-DF2 it had the lowest surface energy of 23 endings of 9 low-index faces that aren't polar, each in its smallest cell, at chemical potentials midway between those of the film's equilibria with its two neighbouring solids. In rev-vdW-DF2's tests of this slab with Cl, CO and an adatom, a finer k-mesh than the energies' moved an energy of adsorption by up to 0.03 eV (1.9%), a wider cell (where the site was the same) by 0.007 eV (0.5%), and more held layers by 0.07 eV (4.5%), where the percentages are of those energies' mean size.", "method": "Plane-wave PAW DFT. rev-vdW-DF2 made the structures and vibrations, from starts that learned potentials proposed, and r²SCAN+rVV10, optB88-vdW and RPBE are single points on those structures. optB88-vdW is close kin to rev-vdW-DF2, so their agreement shows little, and RPBE has no dispersion, so it binds large fragments too weakly. A star marks what is adsorbed. Each fragment is alone in its cell on a clean face, where a film that grows is crowded and rough. Energies are electronic, with no zero-point energy unless they say so. The slab is Al66Ti18, with its lowest 48 atoms held, in a cell of 1.40 nm² by 25 Å, with a dipole correction. Its k-mesh is 2×2 shifted for structures and 3×3 shifted for energies, which are extrapolated from a Gaussian smearing of 0.2 eV. Each energy had a search for lower electronic states. rev-vdW-DF2's also tested for a magnet, and the other methods have spin only where it found one. Free molecules and solids were relaxed in rev-vdW-DF2 too, in cells and meshes of their own, and each method has one cutoff for them and the slab. Atoms count as bonded within 1.22 times the sum of their covalent radii plus 0.1 Å, and hollows of different stacking aren't told apart. Wavenumbers are with the slab held still, so by the reduced mass the stretch of a bond to one of its atoms is too low, by up to about half where that atom is much the lighter.", "search": "The learned potential PET-MAD relaxed 112 starts, which were made by docking it at random sites. It then tried 64 changes to the lowest. Another learned potential relaxed 144 more starts. DFT relaxed 5 of the proposed structures.", "known_errors": ["Against 9 binding energies of H, O and small molecules on Ru, Rh and Ir, derived from measurements, the mean absolute error was 0.33 eV (29% of the mean size) in rev-vdW-DF2, 0.49 (43%) in r²SCAN+rVV10, 0.33 (29%) in optB88-vdW and 0.29 (25%) in RPBE. In rev-vdW-DF2, all of them were too strong. RPBE's error is mostly that of NH₃ and two alkanes, which it binds too weakly or not at all. In rev-vdW-DF2, 7 differences between them of over 0.2 eV (0.61 on average) were 25% off, and 100% had the right sign. So rev-vdW-DF2 missed our pass mark (0.2 eV and 25%, with differences under 50% off and 85% right in sign). Trends between faces are barely tested. No measured case had a halogen, a precursor or a large ligand, or was on Mo or a compound.", "A random 75 early fragments were searched again, about three times as hard and from another seed. In rev-vdW-DF2 that found a state over 0.1 eV lower (3% of a mean formation energy) in 6 of them, by at most 0.8 eV. The larger ones among them had had about 50 to 65 starts on PET-MAD, where later ones have 112."], "formation_energy_eV": {"reaction": "3 CH4(g) → CH3CCH2* + 3.5 H2(g)", "rev-vdW-DF2": 2.85, "r²SCAN+rVV10": 3.17, "optB88-vdW": 2.78, "RPBE": 3.66, "range": "0.88 eV, 28% of their mean size (0.39 eV without RPBE)", "signs": "agree"}, "in_rev-vdW-DF2": {"bonded": "C to 1 Al; C to 2 Al", "bonds_to_the_slab_Å": {"C1–Al(s)": [2.34], "C4–Al(s)": [2.05, 2.35]}, "own_bonds_Å": {"C1–H2": 1.1, "C1–H3": 1.1, "C1–C4": 1.38, "C4–C5": 1.5, "C5–H6": 1.1, "C5–H7": 1.1, "C5–H8": 1.1}, "bader_charge_e": -0.98, "bader_charges_e": {"C1": -0.29, "H2": 0.03, "H3": 0.03, "C4": -0.78, "C5": 0.01, "H6": -0.0, "H7": 0.02, "H8": -0.01}, "work_function_eV": {"clean": 4.3, "with_it": 4.05}, "largest_move_of_a_slab_atom_Å": 0.14, "wavenumbers_cm-1": "85 94 108 165 223 245 352 479 676 871 894 971 993 1145 1334 1339 1403 1419 1478 2904 2957 2962 2974 3046", "poses_and_their_eV_above_it_on_the_structures_mesh": [["C to 1 Al; C to 2 Al", 0.0], ["C to 1 Al and 1 Ti; C to 2 Al and 1 Ti; C to 1 Al", 0.09], ["C to 1 Al and 1 Ti; C to 2 Al and 1 Ti", 0.09]], "structure_Å": "C1 0.00 0.00 2.17; H2 0.66 0.14 3.04; H3 -0.02 -1.01 1.73; C4 -0.90 0.97 1.78; C5 -0.98 2.23 2.60; H6 -0.13 2.33 3.30; H7 -1.91 2.21 3.20; H8 -1.04 3.13 1.98; Al(s) 0.69 0.77 0.07; Al(s) -2.09 0.78 0.13"}, "run_times": ["a search for a fragment's poses with the learned potential PET-MAD (92 atoms): 617 s on 16 vCPUs (AMD EPYC).", "relaxations with a learned potential, and not DFT (92 atoms): 18 s on one shared H100.", "rev-vdW-DF2 relaxation of a slab, 6 runs (84 to 92 atoms): 22 to 332 s each on 16 vCPUs (AMD EPYC, Intel Xeon).", "rev-vdW-DF2 single point on a slab, with a search for lower electronic states, 3 runs (84 to 92 atoms): 16 to 228 s each on 16 vCPUs (AMD EPYC).", "r²SCAN+rVV10 single point on a slab, with a search for lower electronic states, 2 runs (84 to 92 atoms): 87 to 110 s each on 16 vCPUs (AMD EPYC).", "optB88-vdW single point on a slab, with a search for lower electronic states, 2 runs (84 to 92 atoms): 23 to 37 s each on 16 vCPUs (AMD EPYC).", "RPBE single point on a slab, with a search for lower electronic states, 2 runs (84 to 92 atoms): 21 to 34 s each on 16 vCPUs (AMD EPYC).", "rev-vdW-DF2 force constants of an adsorbate by finite differences in the DFT code, 2 runs (92 atoms): 241 to 1,039 s each on 16 vCPUs (AMD EPYC, Intel Xeon)."]}